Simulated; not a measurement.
{"material": "amorphous La₀.₆Mg₀.₄O₁.₃ on 4H-SiC", "family": "amorphous insulators on GaN and silicon carbide", "design": {"channel": "4H-SiC", "host": "La", "guest": "Mg", "share": 0.4, "nitrogen": 0}, "what": "one periodic stack of amorphous La₀.₆Mg₀.₄O₁.₃ and 4H-SiC(0001), with two interfaces", "formula": "La24Mg16C120H24O64Si120", "method": "Quenched from the melt with the learned potential PET-MAD, and partly relaxed in r²SCAN with the channel's inner planes held. The barriers use this stack's line-up, HSE06 edges for the channel, and dielectric-dependent PBE0 edges for the vibrating glass. The channel is two mirrored halves, whose backs are capped with hydrogen and face each other across a gap.", "check_against_measurements": {"summary": "Barriers for holes were compared with 18 photoemission values from three groups, mostly of simple oxides on GaN. A change of insulator within one group's values was 0.63 eV off, against 1.03 eV for predicting no change, but among the metal oxides alone it was hardly better than predicting no change. Barriers for electrons failed the same check (1.6 eV off, no better than no change), and oxynitrides, the interface's own dipole and the other properties are unchecked.", "properties": {"barrier for holes": {"bar": "missed, with an error in a change of 0.63 eV, where 0.5 was allowed and predicting no change gives 1.03", "least_change_taken_as_resolved": "0.65 eV"}}, "failed": {"barrier for electrons": "an error in a change of 1.63 eV, against a bar of 0.50 and 1.60 for predicting no change"}}, "known_limit": "Against 12 measured cases on GaN and SiC, ten of this method's conduction edges were within about 0.8 eV, as often high as low. MgO's was about 3 eV too low, and that of an oxide of Al and Ti 1.5 eV too high. So a change in the barrier for electrons between insulators was no better than predicting none.", "caveats": ["By our own rule, a cell is partly crystallised if its cations' strongest Bragg peak is over half a perfect crystal's. Glassy ones have 0.15 to 0.4 of it, and some lie between.", "The hybrid's gaps of these glasses can miss those of real films by about 2 eV either way. Silica's is 9.9 eV against a measured 8.9 (Afanas'ev and Stesmans, 2000), and MgO's barriers on GaN are 2.3 eV for holes and 0.1 for electrons, against a measured 1.2 and 2.8 (Supardan and colleagues, 2019)."], "quench_ps": 13.8, "partly_crystallised": false, "strongest_bragg_peak_of_the_cations": 0.37, "barriers_ev": {"electrons": 0.431, "holes": 1.749}, "r2scan_gap_at_one_k_point_ev": 1.814, "largest_force_left_ev_angstrom": 0.243, "structure_from_learned_potential": {"lattice_angstrom": [[9.228, 5.328, 0.0], [-9.228, 5.328, 0.0], [0.0, 0.0, 45.311]], "sites_fractional": [["Si", 0.9989, 0.4976, 0.6053], ["Si", 0.1668, 0.8333, 0.6033], ["Si", 0.0041, 0.0003, 0.6066], ["Si", 0.1699, 0.334, 0.6055], ["Si", 0.3354, 0.6662, 0.6051], ["Si", 0.335, 0.1672, 0.6061], ["Si", 0.5068, 0.5064, 0.6041], ["Si", 0.6668, 0.8359, 0.6067], ["Si", 0.4998, 0.9981, 0.6041], ["Si", 0.6649, 0.3292, 0.6056], ["Si", 0.8352, 0.6649, 0.6055], ["Si", 0.8374, 0.167, 0.6056], ["C", 0.1667, 0.6645, 0.5908], ["C", 0.3345, 0.0013, 0.5906], ["C", 0.1685, 0.1666, 0.5914], ["C", 0.3356, 0.5005, 0.5908], ["C", 0.5007, 0.832, 0.5908], ["C", 0.5016, 0.3339, 0.5913], ["C", 0.6725, 0.6724, 0.5908], ["C", 0.836, 0.0003, 0.592], ["C", 0.6695, 0.1663, 0.5908], ["C", 0.8323, 0.497, 0.5913], ["C", 0.9998, 0.8327, 0.5908], ["C", 0.0021, 0.3335, 0.5912], ["Si", 0.1664, 0.6658, 0.5493], ["Si", 0.3339, 0.0006, 0.5492], ["Si", 0.1668, 0.1665, 0.5498], ["Si", 0.3335, 0.5, 0.5494], ["Si", 0.5002, 0.8332, 0.5494], ["Si", 0.5001, 0.3332, 0.5497], ["Si", 0.668, 0.6682, 0.5495], ["Si", 0.8338, 0.9998, 0.55], ["Si", 0.6668, 0.1663, 0.5494], ["Si", 0.8328, 0.4993, 0.5496], ["Si", 0.9993, 0.8333, 0.5494], ["Si", 0.0003, 0.3332, 0.5496], ["C", 0.1667, 0.5, 0.5355], ["C", 0.3333, 0.8333, 0.5355], ["C", 0.1667, 1.0, 0.5355], ["C", 0.3333, 0.3333, 0.5355], ["C", 0.5, 0.6667, 0.5355], ["C", 0.5, 0.1667, 0.5355], ["C", 0.6667, 0.5, 0.5355], ["C", 0.8333, 0.8333, 0.5355], ["C", 0.6667, 1.0, 0.5355], ["C", 0.8333, 0.3333, 0.5355], ["C", 0.0, 0.6667, 0.5355], ["C", 0.0, 0.1667, 0.5355], ["Si", 0.1667, 0.5, 0.4937], ["Si", 0.3333, 0.8333, 0.4937], ["Si", 0.1667, 1.0, 0.4937], ["Si", 0.3333, 0.3333, 0.4937], ["Si", 0.5, 0.6667, 0.4937], ["Si", 0.5, 0.1667, 0.4937], ["Si", 0.6667, 0.5, 0.4937], ["Si", 0.8333, 0.8333, 0.4937], ["Si", 0.6667, 1.0, 0.4937], ["Si", 0.8333, 0.3333, 0.4937], ["Si", 0.0, 0.6667, 0.4937], ["Si", 0.0, 0.1667, 0.4937], ["C", 0.1667, 0.6667, 0.4797], ["C", 0.3333, 0.0, 0.4797], ["C", 0.1667, 0.1667, 0.4797], ["C", 0.3333, 0.5, 0.4797], ["C", 0.5, 0.8333, 0.4797], ["C", 0.5, 0.3333, 0.4797], ["C", 0.6667, 0.6667, 0.4797], ["C", 0.8333, 0.0, 0.4797], ["C", 0.6667, 0.1667, 0.4797], ["C", 0.8333, 0.5, 0.4797], ["C", 0.0, 0.8333, 0.4797], ["C", 0.0, 0.3333, 0.4797], ["Si", 0.1667, 0.6667, 0.4381], ["Si", 0.3333, 0.0, 0.4381], ["Si", 0.1667, 0.1667, 0.4381], ["Si", 0.3333, 0.5, 0.4381], ["Si", 0.5, 0.8333, 0.4381], ["Si", 0.5, 0.3333, 0.4381], ["Si", 0.6667, 0.6667, 0.4381], ["Si", 0.8333, 0.0, 0.4381], ["Si", 0.6667, 0.1667, 0.4381], ["Si", 0.8333, 0.5, 0.4381], ["Si", 0.0, 0.8333, 0.4381], ["Si", 0.0, 0.3333, 0.4381], ["C", 1.0, 0.5, 0.4243], ["C", 0.1667, 0.8333, 0.4243], ["C", 0.0, 0.0, 0.4243], ["C", 0.1667, 0.3333, 0.4243], ["C", 0.3333, 0.6667, 0.4243], ["C", 0.3333, 0.1667, 0.4243], ["C", 0.5, 0.5, 0.4243], ["C", 0.6667, 0.8333, 0.4243], ["C", 0.5, 1.0, 0.4243], ["C", 0.6667, 0.3333, 0.4243], ["C", 0.8333, 0.6667, 0.4243], ["C", 0.8333, 0.1667, 0.4243], ["Si", 1.0, 0.5, 0.3825], ["Si", 0.1667, 0.8333, 0.3825], ["Si", 0.0, 0.0, 0.3825], ["Si", 0.1667, 0.3333, 0.3825], ["Si", 0.3333, 0.6667, 0.3825], ["Si", 0.3333, 0.1667, 0.3825], ["Si", 0.5, 0.5, 0.3825], ["Si", 0.6667, 0.8333, 0.3825], ["Si", 0.5, 1.0, 0.3825], ["Si", 0.6667, 0.3333, 0.3825], ["Si", 0.8333, 0.6667, 0.3825], ["Si", 0.8333, 0.1667, 0.3825], ["C", 0.1667, 0.6667, 0.3686], ["C", 0.3333, 0.0, 0.3686], ["C", 0.1667, 0.1667, 0.3686], ["C", 0.3333, 0.5, 0.3686], ["C", 0.5, 0.8333, 0.3686], ["C", 0.5, 0.3333, 0.3686], ["C", 0.6667, 0.6667, 0.3686], ["C", 0.8333, 0.0, 0.3686], ["C", 0.6667, 0.1667, 0.3686], ["C", 0.8333, 0.5, 0.3686], ["C", 0.0, 0.8333, 0.3686], ["C", 0.0, 0.3333, 0.3686], ["H", 0.1667, 0.6667, 0.345], ["H", 0.3333, 0.0, 0.345], ["H", 0.1667, 0.1667, 0.345], ["H", 0.3333, 0.5, 0.345], ["H", 0.5, 0.8333, 0.345], ["H", 0.5, 0.3333, 0.345], ["H", 0.6667, 0.6667, 0.345], ["H", 0.8333, 0.0, 0.345], ["H", 0.6667, 0.1667, 0.345], ["H", 0.8333, 0.5, 0.345], ["H", 0.0, 0.8333, 0.345], ["H", 0.0, 0.3333, 0.345], ["Si", 0.9973, 0.5026, 0.9997], ["Si", 0.1659, 0.8318, 0.0005], ["Si", 0.0024, 0.9998, 0.0058], ["Si", 0.1666, 0.3342, 0.9986], ["Si", 0.3344, 0.6678, 0.9978], ["Si", 0.3339, 0.1657, 0.9989], ["Si", 0.5039, 0.5036, 0.9977], ["Si", 0.6735, 0.8388, 0.9992], ["Si", 0.499, 0.9998, 0.9988], ["Si", 0.6686, 0.3362, 0.9995], ["Si", 0.8345, 0.6706, 0.9992], ["Si", 0.8355, 0.172, 0.0003], ["C", 0.1682, 0.6664, 0.0137], ["C", 0.3336, 0.0004, 0.0137], ["C", 0.1702, 0.1704, 0.0141], ["C", 0.3347, 0.5007, 0.0121], ["C", 0.5021, 0.8343, 0.0125], ["C", 0.5, 0.3348, 0.0127], ["C", 0.6677, 0.6694, 0.0133], ["C", 0.8356, 0.0048, 0.0148], ["C", 0.6663, 0.1673, 0.0134], ["C", 0.8324, 0.5031, 0.0141], ["C", 0.0004, 0.8321, 0.0151], ["C", 0.0022, 0.3365, 0.0136], ["Si", 0.1673, 0.6664, 0.0552], ["Si", 0.3338, 0.0003, 0.0553], ["Si", 0.1676, 0.1677, 0.0559], ["Si", 0.3337, 0.5002, 0.0546], ["Si", 0.5, 0.8331, 0.0548], ["Si", 0.5, 0.3338, 0.0549], ["Si", 0.6663, 0.6666, 0.055], ["Si", 0.8334, 0.0006, 0.0562], ["Si", 0.6664, 0.1667, 0.0552], ["Si", 0.8329, 0.5005, 0.0554], ["Si", 0.9998, 0.8326, 0.0563], ["Si", 0.0007, 0.3342, 0.0553], ["C", 0.1667, 0.5, 0.0693], ["C", 0.3333, 0.8333, 0.0693], ["C", 0.1667, 1.0, 0.0693], ["C", 0.3333, 0.3333, 0.0693], ["C", 0.5, 0.6667, 0.0693], ["C", 0.5, 0.1667, 0.0693], ["C", 0.6667, 0.5, 0.0693], ["C", 0.8333, 0.8333, 0.0693], ["C", 0.6667, 1.0, 0.0693], ["C", 0.8333, 0.3333, 0.0693], ["C", 0.0, 0.6667, 0.0693], ["C", 0.0, 0.1667, 0.0693], ["Si", 0.1667, 0.5, 0.1111], ["Si", 0.3333, 0.8333, 0.1111], ["Si", 0.1667, 1.0, 0.1111], ["Si", 0.3333, 0.3333, 0.1111], ["Si", 0.5, 0.6667, 0.1111], ["Si", 0.5, 0.1667, 0.1111], ["Si", 0.6667, 0.5, 0.1111], ["Si", 0.8333, 0.8333, 0.1111], ["Si", 0.6667, 1.0, 0.1111], ["Si", 0.8333, 0.3333, 0.1111], ["Si", 0.0, 0.6667, 0.1111], ["Si", 0.0, 0.1667, 0.1111], ["C", 0.1667, 0.6667, 0.1251], ["C", 0.3333, 0.0, 0.1251], ["C", 0.1667, 0.1667, 0.1251], ["C", 0.3333, 0.5, 0.1251], ["C", 0.5, 0.8333, 0.1251], ["C", 0.5, 0.3333, 0.1251], ["C", 0.6667, 0.6667, 0.1251], ["C", 0.8333, 0.0, 0.1251], ["C", 0.6667, 0.1667, 0.1251], ["C", 0.8333, 0.5, 0.1251], ["C", 0.0, 0.8333, 0.1251], ["C", 0.0, 0.3333, 0.1251], ["Si", 0.1667, 0.6667, 0.1667], ["Si", 0.3333, 0.0, 0.1667], ["Si", 0.1667, 0.1667, 0.1667], ["Si", 0.3333, 0.5, 0.1667], ["Si", 0.5, 0.8333, 0.1667], ["Si", 0.5, 0.3333, 0.1667], ["Si", 0.6667, 0.6667, 0.1667], ["Si", 0.8333, 0.0, 0.1667], ["Si", 0.6667, 0.1667, 0.1667], ["Si", 0.8333, 0.5, 0.1667], ["Si", 0.0, 0.8333, 0.1667], ["Si", 0.0, 0.3333, 0.1667], ["C", 1.0, 0.5, 0.1805], ["C", 0.1667, 0.8333, 0.1805], ["C", 0.0, 0.0, 0.1805], ["C", 0.1667, 0.3333, 0.1805], ["C", 0.3333, 0.6667, 0.1805], ["C", 0.3333, 0.1667, 0.1805], ["C", 0.5, 0.5, 0.1805], ["C", 0.6667, 0.8333, 0.1805], ["C", 0.5, 1.0, 0.1805], ["C", 0.6667, 0.3333, 0.1805], ["C", 0.8333, 0.6667, 0.1805], ["C", 0.8333, 0.1667, 0.1805], ["Si", 1.0, 0.5, 0.2223], ["Si", 0.1667, 0.8333, 0.2223], ["Si", 0.0, 0.0, 0.2223], ["Si", 0.1667, 0.3333, 0.2223], ["Si", 0.3333, 0.6667, 0.2223], ["Si", 0.3333, 0.1667, 0.2223], ["Si", 0.5, 0.5, 0.2223], ["Si", 0.6667, 0.8333, 0.2223], ["Si", 0.5, 1.0, 0.2223], ["Si", 0.6667, 0.3333, 0.2223], ["Si", 0.8333, 0.6667, 0.2223], ["Si", 0.8333, 0.1667, 0.2223], ["C", 0.1667, 0.6667, 0.2362], ["C", 0.3333, 0.0, 0.2362], ["C", 0.1667, 0.1667, 0.2362], ["C", 0.3333, 0.5, 0.2362], ["C", 0.5, 0.8333, 0.2362], ["C", 0.5, 0.3333, 0.2362], ["C", 0.6667, 0.6667, 0.2362], ["C", 0.8333, 0.0, 0.2362], ["C", 0.6667, 0.1667, 0.2362], ["C", 0.8333, 0.5, 0.2362], ["C", 0.0, 0.8333, 0.2362], ["C", 0.0, 0.3333, 0.2362], ["H", 0.1667, 0.6667, 0.2598], ["H", 0.3333, 0.0, 0.2598], ["H", 0.1667, 0.1667, 0.2598], ["H", 0.3333, 0.5, 0.2598], ["H", 0.5, 0.8333, 0.2598], ["H", 0.5, 0.3333, 0.2598], ["H", 0.6667, 0.6667, 0.2598], ["H", 0.8333, 0.0, 0.2598], ["H", 0.6667, 0.1667, 0.2598], ["H", 0.8333, 0.5, 0.2598], ["H", 0.0, 0.8333, 0.2598], ["H", 0.0, 0.3333, 0.2598], ["La", 0.9277, 0.2224, 0.8676], ["O", 0.8372, 0.654, 0.6416], ["O", 0.7742, 0.5438, 0.7526], ["O", 0.1661, 0.8317, 0.6387], ["O", 0.1328, 0.3004, 0.8958], ["La", 0.9772, 0.7746, 0.7638], ["O", 0.1315, 0.0473, 0.9118], ["O", 0.9852, 0.5, 0.9643], ["O", 0.3679, 0.3393, 0.8659], ["O", 0.5396, 0.2843, 0.9103], ["La", 0.0935, 0.4879, 0.8014], ["O", 0.3359, 0.1907, 0.7075], ["O", 0.9781, 0.1585, 0.715], ["O", 0.7143, 0.7907, 0.8356], ["Mg", 0.8797, 0.0115, 0.8094], ["O", 0.4837, 0.9531, 0.8992], ["O", 0.933, 0.9732, 0.7696], ["O", 0.8662, 0.3658, 0.9005], ["Mg", 0.7678, 0.2069, 0.7984], ["O", 0.7553, 0.2528, 0.7556], ["O", 0.5006, 0.5601, 0.7637], ["O", 0.8539, 0.4015, 0.698], ["La", 0.5424, 0.777, 0.9244], ["O", 0.1604, 0.3201, 0.9622], ["Mg", 0.5677, 0.5833, 0.8529], ["O", 0.8411, 0.1716, 0.9642], ["Mg", 0.7805, 0.4808, 0.667], ["La", 0.523, 0.2452, 0.8588], ["Mg", 0.8295, 0.5852, 0.8272], ["La", 0.5251, 0.7546, 0.7956], ["O", 0.1257, 0.7098, 0.8997], ["La", 0.2742, 0.9475, 0.9273], ["O", 0.3346, 0.6649, 0.9615], ["Mg", 0.6456, 0.1257, 0.6561], ["O", 0.626, 0.4784, 0.6961], ["Mg", 0.6757, 0.3901, 0.7855], ["La", 0.4017, 0.023, 0.7861], ["O", 0.6595, 0.8423, 0.6426], ["La", 0.3137, 0.7928, 0.8633], ["O", 0.9957, 0.7726, 0.8162], ["La", 0.6693, 0.1642, 0.9298], ["O", 0.3447, 0.6208, 0.8959], ["O", 0.0119, 0.8927, 0.7094], ["La", 0.7458, 0.5261, 0.927], ["O", 0.3208, 0.1583, 0.963], ["La", 0.3576, 0.3342, 0.9276], ["O", 0.1716, 0.3362, 0.6412], ["La", 0.3801, 0.3778, 0.6734], ["La", 0.5842, 0.2597, 0.7195], ["O", 0.8395, 0.6835, 0.9636], ["O", 0.2392, 0.1064, 0.7971], ["O", 0.3345, 0.1654, 0.6418], ["O", 0.9985, 0.5005, 0.6417], ["La", 0.0111, 0.3236, 0.679], ["La", 0.9636, 0.061, 0.9424], ["Mg", 0.2395, 0.7601, 0.7354], ["La", 0.7606, 0.0243, 0.7383], ["O", 0.6725, 0.3374, 0.9637], ["O", 0.806, 0.0056, 0.9027], ["La", 0.216, 0.9761, 0.6807], ["Mg", 0.6392, 0.593, 0.7322], ["O", 0.3336, 0.6714, 0.6408], ["O", 0.0994, 0.4932, 0.8543], ["O", 0.2851, 0.0252, 0.8584], ["Mg", 0.1661, 0.671, 0.6568], ["O", 0.4136, 0.7599, 0.7467], ["O", 0.39, 0.5623, 0.831], ["O", 0.2251, 0.9256, 0.7494], ["Mg", 0.8926, 0.453, 0.74], ["O", 0.0092, 0.9945, 0.6424], ["O", 0.7026, 0.8613, 0.9639], ["O", 0.6978, 0.9962, 0.7889], ["O", 0.493, 0.9978, 0.9627], ["O", 0.8362, 0.1714, 0.6417], ["O", 0.1531, 0.8249, 0.9653], ["Mg", 0.3276, 0.5414, 0.743], ["O", 0.2489, 0.7738, 0.6928], ["Mg", 0.2692, 0.4643, 0.8668], ["O", 0.827, 0.5915, 0.87], ["La", 0.3763, 0.3659, 0.7989], ["O", 0.5229, 0.5254, 0.639], ["O", 0.5951, 0.047, 0.6959], ["La", 0.8327, 0.8253, 0.6743], ["O", 0.6134, 0.4661, 0.8226], ["O", 0.0162, 0.0459, 0.8473], ["O", 0.8608, 0.4412, 0.8059], ["La", 0.86, 0.831, 0.8745], ["La", 0.1502, 0.1346, 0.745], ["O", 0.6332, 0.6468, 0.897], ["Mg", 0.1886, 0.1464, 0.8738], ["O", 0.9407, 0.225, 0.8168], ["La", 0.4689, 0.7711, 0.6869], ["O", 0.2931, 0.5073, 0.7008], ["O", 0.4901, 0.2673, 0.7652], ["O", 0.6629, 0.3133, 0.6417], ["O", 0.3424, 0.8064, 0.8129], ["O", 0.5926, 0.1789, 0.8176], ["La", 0.1337, 0.5114, 0.9289], ["O", 0.6725, 0.784, 0.714], ["Mg", 0.9759, 0.5468, 0.8768], ["Mg", 0.1325, 0.9689, 0.8276], ["O", 0.5117, 0.5075, 0.9613], ["O", 0.1995, 0.3747, 0.7689], ["O", 0.0772, 0.5989, 0.7552]]}, "structure_after_r2scan": {"lattice_angstrom": [[9.228, 5.328, 0.0], [-9.228, 5.328, 0.0], [0.0, 0.0, 45.311]], "sites_fractional": [["Si", 0.9957, 0.4945, 0.6054], ["Si", 0.1638, 0.8324, 0.6047], ["Si", 0.0032, 0.0032, 0.6055], ["Si", 0.1699, 0.3331, 0.6047], ["Si", 0.3316, 0.6635, 0.604], ["Si", 0.3331, 0.1648, 0.6061], ["Si", 0.5036, 0.507, 0.6049], ["Si", 0.6688, 0.835, 0.607], ["Si", 0.4989, 0.9978, 0.5967], ["Si", 0.6621, 0.3308, 0.6057], ["Si", 0.8336, 0.6652, 0.6066], ["Si", 0.8361, 0.1649, 0.6063], ["C", 0.1637, 0.6644, 0.5912], ["C", 0.3321, 0.9986, 0.5906], ["C", 0.1693, 0.1666, 0.5908], ["C", 0.3344, 0.5005, 0.5903], ["C", 0.5006, 0.8314, 0.591], ["C", 0.4988, 0.3338, 0.5918], ["C", 0.6707, 0.6708, 0.5914], ["C", 0.8336, 1.0, 0.5917], ["C", 0.6676, 0.1659, 0.5915], ["C", 0.8306, 0.4969, 0.5918], ["C", 0.999, 0.833, 0.5915], ["C", 0.0001, 0.3313, 0.5915], ["Si", 0.1651, 0.6652, 0.5495], ["Si", 0.3323, 0.9999, 0.5484], ["Si", 0.1674, 0.167, 0.5496], ["Si", 0.333, 0.4995, 0.5492], ["Si", 0.5004, 0.8323, 0.5486], ["Si", 0.4995, 0.3339, 0.5499], ["Si", 0.6684, 0.6681, 0.5499], ["Si", 0.8338, 0.9998, 0.55], ["Si", 0.6676, 0.1671, 0.5487], ["Si", 0.8326, 0.4999, 0.5499], ["Si", 0.9989, 0.8326, 0.5498], ["Si", 0.0003, 0.3327, 0.5498], ["C", 0.1667, 0.5, 0.5355], ["C", 0.3333, 0.8333, 0.5355], ["C", 0.1667, 1.0, 0.5355], ["C", 0.3333, 0.3333, 0.5355], ["C", 0.5, 0.6667, 0.5355], ["C", 0.5, 0.1667, 0.5355], ["C", 0.6667, 0.5, 0.5355], ["C", 0.8333, 0.8333, 0.5355], ["C", 0.6667, 1.0, 0.5355], ["C", 0.8333, 0.3333, 0.5355], ["C", 0.0, 0.6667, 0.5355], ["C", 0.0, 0.1667, 0.5355], ["Si", 0.1667, 0.5, 0.4937], ["Si", 0.3333, 0.8333, 0.4937], ["Si", 0.1667, 1.0, 0.4937], ["Si", 0.3333, 0.3333, 0.4937], ["Si", 0.5, 0.6667, 0.4937], ["Si", 0.5, 0.1667, 0.4937], ["Si", 0.6667, 0.5, 0.4937], ["Si", 0.8333, 0.8333, 0.4937], ["Si", 0.6667, 1.0, 0.4937], ["Si", 0.8333, 0.3333, 0.4937], ["Si", 0.0, 0.6667, 0.4937], ["Si", 0.0, 0.1667, 0.4937], ["C", 0.1667, 0.6667, 0.4797], ["C", 0.3333, 0.0, 0.4797], ["C", 0.1667, 0.1667, 0.4797], ["C", 0.3333, 0.5, 0.4797], ["C", 0.5, 0.8333, 0.4797], ["C", 0.5, 0.3333, 0.4797], ["C", 0.6667, 0.6667, 0.4797], ["C", 0.8333, 0.0, 0.4797], ["C", 0.6667, 0.1667, 0.4797], ["C", 0.8333, 0.5, 0.4797], ["C", 0.0, 0.8333, 0.4797], ["C", 0.0, 0.3333, 0.4797], ["Si", 0.1667, 0.6667, 0.4381], ["Si", 0.3333, 0.0, 0.4381], ["Si", 0.1667, 0.1667, 0.4381], ["Si", 0.3333, 0.5, 0.4381], ["Si", 0.5, 0.8333, 0.4381], ["Si", 0.5, 0.3333, 0.4381], ["Si", 0.6667, 0.6667, 0.4381], ["Si", 0.8333, 0.0, 0.4381], ["Si", 0.6667, 0.1667, 0.4381], ["Si", 0.8333, 0.5, 0.4381], ["Si", 0.0, 0.8333, 0.4381], ["Si", 0.0, 0.3333, 0.4381], ["C", 1.0, 0.5, 0.4243], ["C", 0.1667, 0.8333, 0.4243], ["C", 0.0, 0.0, 0.4243], ["C", 0.1667, 0.3333, 0.4243], ["C", 0.3333, 0.6667, 0.4243], ["C", 0.3333, 0.1667, 0.4243], ["C", 0.5, 0.5, 0.4243], ["C", 0.6667, 0.8333, 0.4243], ["C", 0.5, 1.0, 0.4243], ["C", 0.6667, 0.3333, 0.4243], ["C", 0.8333, 0.6667, 0.4243], ["C", 0.8333, 0.1667, 0.4243], ["Si", 1.0, 0.5, 0.3825], ["Si", 0.1667, 0.8333, 0.3825], ["Si", 0.0, 0.0, 0.3825], ["Si", 0.1667, 0.3333, 0.3825], ["Si", 0.3333, 0.6667, 0.3825], ["Si", 0.3333, 0.1667, 0.3825], ["Si", 0.5, 0.5, 0.3825], ["Si", 0.6667, 0.8333, 0.3825], ["Si", 0.5, 1.0, 0.3825], ["Si", 0.6667, 0.3333, 0.3825], ["Si", 0.8333, 0.6667, 0.3825], ["Si", 0.8333, 0.1667, 0.3825], ["C", 0.1667, 0.6667, 0.3686], ["C", 0.3333, 0.0, 0.3686], ["C", 0.1667, 0.1667, 0.3686], ["C", 0.3333, 0.5, 0.3686], ["C", 0.5, 0.8333, 0.3686], ["C", 0.5, 0.3333, 0.3686], ["C", 0.6667, 0.6667, 0.3686], ["C", 0.8333, 0.0, 0.3686], ["C", 0.6667, 0.1667, 0.3686], ["C", 0.8333, 0.5, 0.3686], ["C", 0.0, 0.8333, 0.3686], ["C", 0.0, 0.3333, 0.3686], ["H", 0.1667, 0.6667, 0.345], ["H", 0.3333, 0.0, 0.345], ["H", 0.1667, 0.1667, 0.345], ["H", 0.3333, 0.5, 0.345], ["H", 0.5, 0.8333, 0.345], ["H", 0.5, 0.3333, 0.345], ["H", 0.6667, 0.6667, 0.345], ["H", 0.8333, 0.0, 0.345], ["H", 0.6667, 0.1667, 0.345], ["H", 0.8333, 0.5, 0.345], ["H", 0.0, 0.8333, 0.345], ["H", 0.0, 0.3333, 0.345], ["Si", 0.9963, 0.5029, 0.9993], ["Si", 0.1657, 0.8319, 0.0005], ["Si", 0.0005, 0.9989, 0.0105], ["Si", 0.1666, 0.3346, 0.999], ["Si", 0.3323, 0.6665, 0.9982], ["Si", 0.3318, 0.1631, 0.9977], ["Si", 0.5016, 0.5026, 0.9981], ["Si", 0.671, 0.8361, 0.9996], ["Si", 0.4977, 0.9982, 0.9989], ["Si", 0.6674, 0.3332, 0.999], ["Si", 0.8305, 0.6672, 0.999], ["Si", 0.8366, 0.172, 0.9998], ["C", 0.1666, 0.6663, 0.0137], ["C", 0.3328, 0.0002, 0.0135], ["C", 0.1681, 0.1679, 0.0137], ["C", 0.3336, 0.4999, 0.0126], ["C", 0.5008, 0.833, 0.0128], ["C", 0.4983, 0.3326, 0.012], ["C", 0.6661, 0.6678, 0.0135], ["C", 0.8348, 0.0035, 0.0147], ["C", 0.6666, 0.1657, 0.0131], ["C", 0.831, 0.5014, 0.0138], ["C", 0.9982, 0.8311, 0.0149], ["C", 0.0018, 0.3368, 0.0134], ["Si", 0.1672, 0.6663, 0.0551], ["Si", 0.3342, 0.0004, 0.0551], ["Si", 0.1681, 0.168, 0.0564], ["Si", 0.3333, 0.5005, 0.0547], ["Si", 0.4994, 0.8324, 0.0547], ["Si", 0.4999, 0.333, 0.0544], ["Si", 0.6655, 0.6658, 0.055], ["Si", 0.8325, 0.0006, 0.0568], ["Si", 0.6666, 0.1668, 0.0549], ["Si", 0.8323, 0.4999, 0.0551], ["Si", 0.9993, 0.8315, 0.0568], ["Si", 0.0005, 0.3349, 0.0551], ["C", 0.1667, 0.5, 0.0693], ["C", 0.3333, 0.8333, 0.0693], ["C", 0.1667, 1.0, 0.0693], ["C", 0.3333, 0.3333, 0.0693], ["C", 0.5, 0.6667, 0.0693], ["C", 0.5, 0.1667, 0.0693], ["C", 0.6667, 0.5, 0.0693], ["C", 0.8333, 0.8333, 0.0693], ["C", 0.6667, 1.0, 0.0693], ["C", 0.8333, 0.3333, 0.0693], ["C", 0.0, 0.6667, 0.0693], ["C", 0.0, 0.1667, 0.0693], ["Si", 0.1667, 0.5, 0.1111], ["Si", 0.3333, 0.8333, 0.1111], ["Si", 0.1667, 1.0, 0.1111], ["Si", 0.3333, 0.3333, 0.1111], ["Si", 0.5, 0.6667, 0.1111], ["Si", 0.5, 0.1667, 0.1111], ["Si", 0.6667, 0.5, 0.1111], ["Si", 0.8333, 0.8333, 0.1111], ["Si", 0.6667, 1.0, 0.1111], ["Si", 0.8333, 0.3333, 0.1111], ["Si", 0.0, 0.6667, 0.1111], ["Si", 0.0, 0.1667, 0.1111], ["C", 0.1667, 0.6667, 0.1251], ["C", 0.3333, 0.0, 0.1251], ["C", 0.1667, 0.1667, 0.1251], ["C", 0.3333, 0.5, 0.1251], ["C", 0.5, 0.8333, 0.1251], ["C", 0.5, 0.3333, 0.1251], ["C", 0.6667, 0.6667, 0.1251], ["C", 0.8333, 0.0, 0.1251], ["C", 0.6667, 0.1667, 0.1251], ["C", 0.8333, 0.5, 0.1251], ["C", 0.0, 0.8333, 0.1251], ["C", 0.0, 0.3333, 0.1251], ["Si", 0.1667, 0.6667, 0.1667], ["Si", 0.3333, 0.0, 0.1667], ["Si", 0.1667, 0.1667, 0.1667], ["Si", 0.3333, 0.5, 0.1667], ["Si", 0.5, 0.8333, 0.1667], ["Si", 0.5, 0.3333, 0.1667], ["Si", 0.6667, 0.6667, 0.1667], ["Si", 0.8333, 0.0, 0.1667], ["Si", 0.6667, 0.1667, 0.1667], ["Si", 0.8333, 0.5, 0.1667], ["Si", 0.0, 0.8333, 0.1667], ["Si", 0.0, 0.3333, 0.1667], ["C", 1.0, 0.5, 0.1805], ["C", 0.1667, 0.8333, 0.1805], ["C", 0.0, 0.0, 0.1805], ["C", 0.1667, 0.3333, 0.1805], ["C", 0.3333, 0.6667, 0.1805], ["C", 0.3333, 0.1667, 0.1805], ["C", 0.5, 0.5, 0.1805], ["C", 0.6667, 0.8333, 0.1805], ["C", 0.5, 1.0, 0.1805], ["C", 0.6667, 0.3333, 0.1805], ["C", 0.8333, 0.6667, 0.1805], ["C", 0.8333, 0.1667, 0.1805], ["Si", 1.0, 0.5, 0.2223], ["Si", 0.1667, 0.8333, 0.2223], ["Si", 0.0, 0.0, 0.2223], ["Si", 0.1667, 0.3333, 0.2223], ["Si", 0.3333, 0.6667, 0.2223], ["Si", 0.3333, 0.1667, 0.2223], ["Si", 0.5, 0.5, 0.2223], ["Si", 0.6667, 0.8333, 0.2223], ["Si", 0.5, 1.0, 0.2223], ["Si", 0.6667, 0.3333, 0.2223], ["Si", 0.8333, 0.6667, 0.2223], ["Si", 0.8333, 0.1667, 0.2223], ["C", 0.1667, 0.6667, 0.2362], ["C", 0.3333, 0.0, 0.2362], ["C", 0.1667, 0.1667, 0.2362], ["C", 0.3333, 0.5, 0.2362], ["C", 0.5, 0.8333, 0.2362], ["C", 0.5, 0.3333, 0.2362], ["C", 0.6667, 0.6667, 0.2362], ["C", 0.8333, 0.0, 0.2362], ["C", 0.6667, 0.1667, 0.2362], ["C", 0.8333, 0.5, 0.2362], ["C", 0.0, 0.8333, 0.2362], ["C", 0.0, 0.3333, 0.2362], ["H", 0.1667, 0.6667, 0.2598], ["H", 0.3333, 0.0, 0.2598], ["H", 0.1667, 0.1667, 0.2598], ["H", 0.3333, 0.5, 0.2598], ["H", 0.5, 0.8333, 0.2598], ["H", 0.5, 0.3333, 0.2598], ["H", 0.6667, 0.6667, 0.2598], ["H", 0.8333, 0.0, 0.2598], ["H", 0.6667, 0.1667, 0.2598], ["H", 0.8333, 0.5, 0.2598], ["H", 0.0, 0.8333, 0.2598], ["H", 0.0, 0.3333, 0.2598], ["La", 0.9234, 0.1995, 0.8665], ["O", 0.8349, 0.6583, 0.6429], ["O", 0.7814, 0.5314, 0.7499], ["O", 0.1693, 0.8347, 0.6404], ["O", 0.1186, 0.2532, 0.8994], ["La", 0.9937, 0.7639, 0.7604], ["O", 0.0894, 0.9764, 0.9086], ["O", 0.9846, 0.5031, 0.9637], ["O", 0.3492, 0.3012, 0.8645], ["O", 0.5449, 0.2683, 0.9094], ["La", 0.0845, 0.4632, 0.8004], ["O", 0.3278, 0.1786, 0.7118], ["O", 0.9514, 0.1223, 0.71], ["O", 0.7134, 0.7839, 0.8355], ["Mg", 0.8585, 0.9788, 0.8088], ["O", 0.4805, 0.9197, 0.9006], ["O", 0.9095, 0.944, 0.7674], ["O", 0.8748, 0.3563, 0.9017], ["Mg", 0.7528, 0.1854, 0.7987], ["O", 0.7576, 0.2327, 0.7553], ["O", 0.5068, 0.526, 0.7639], ["O", 0.8217, 0.3529, 0.6948], ["La", 0.5375, 0.7454, 0.927], ["O", 0.1641, 0.3185, 0.9628], ["Mg", 0.574, 0.5803, 0.8527], ["O", 0.8469, 0.1687, 0.9638], ["Mg", 0.7691, 0.4796, 0.6675], ["La", 0.5259, 0.2334, 0.8584], ["Mg", 0.8387, 0.5783, 0.8288], ["La", 0.5169, 0.7229, 0.7943], ["O", 0.1504, 0.6893, 0.899], ["La", 0.2714, 0.9236, 0.9265], ["O", 0.3292, 0.6618, 0.962], ["Mg", 0.6874, 0.179, 0.6663], ["O", 0.6141, 0.4564, 0.697], ["Mg", 0.6873, 0.4096, 0.7855], ["La", 0.3947, 0.9951, 0.7885], ["O", 0.6608, 0.8407, 0.643], ["La", 0.3283, 0.7805, 0.8616], ["O", 0.9961, 0.7538, 0.8118], ["La", 0.6686, 0.1413, 0.9293], ["O", 0.3443, 0.5551, 0.9022], ["O", 0.0363, 0.8878, 0.7102], ["La", 0.772, 0.5148, 0.9275], ["O", 0.3108, 0.1536, 0.9617], ["La", 0.3794, 0.3438, 0.9259], ["O", 0.1781, 0.3354, 0.6405], ["La", 0.381, 0.3501, 0.6717], ["La", 0.571, 0.2487, 0.7249], ["O", 0.8348, 0.6784, 0.9635], ["O", 0.223, 0.0768, 0.7938], ["O", 0.3346, 0.1487, 0.6417], ["O", 0.9941, 0.4925, 0.6419], ["La", 0.0276, 0.3219, 0.6782], ["La", 0.9803, 0.0634, 0.9404], ["Mg", 0.2445, 0.7196, 0.7357], ["La", 0.739, 0.9984, 0.7383], ["O", 0.6724, 0.3297, 0.9632], ["O", 0.8099, 0.0033, 0.9045], ["La", 0.2598, 0.9604, 0.6866], ["Mg", 0.647, 0.5877, 0.7307], ["O", 0.3313, 0.6703, 0.6397], ["O", 0.1002, 0.4599, 0.8547], ["O", 0.2814, 0.9958, 0.8565], ["Mg", 0.1604, 0.6639, 0.6551], ["O", 0.4193, 0.7201, 0.7448], ["O", 0.3922, 0.5462, 0.833], ["O", 0.2479, 0.8957, 0.7472], ["Mg", 0.8862, 0.4254, 0.7371], ["O", 0.009, 0.012, 0.6409], ["O", 0.7015, 0.8607, 0.9645], ["O", 0.6732, 0.9692, 0.7874], ["O", 0.4892, 0.9943, 0.9629], ["O", 0.8328, 0.17, 0.6424], ["O", 0.1466, 0.8271, 0.9656], ["Mg", 0.3337, 0.505, 0.742], ["O", 0.2427, 0.7302, 0.6931], ["Mg", 0.2667, 0.4338, 0.867], ["O", 0.8585, 0.5987, 0.8713], ["La", 0.3685, 0.335, 0.8005], ["O", 0.5119, 0.5261, 0.6401], ["O", 0.545, 0.0362, 0.694], ["La", 0.8646, 0.8574, 0.6748], ["O", 0.6198, 0.4595, 0.8248], ["O", 0.0114, 0.024, 0.8469], ["O", 0.8509, 0.4194, 0.808], ["La", 0.8605, 0.8211, 0.877], ["La", 0.1257, 0.1176, 0.7435], ["O", 0.6353, 0.6211, 0.8976], ["Mg", 0.1784, 0.1108, 0.8748], ["O", 0.9253, 0.195, 0.8161], ["La", 0.4678, 0.7376, 0.6835], ["O", 0.282, 0.4656, 0.7005], ["O", 0.5032, 0.249, 0.7733], ["O", 0.6572, 0.3151, 0.6416], ["O", 0.3236, 0.7638, 0.8107], ["O", 0.5828, 0.125, 0.824], ["La", 0.1289, 0.4823, 0.9299], ["O", 0.6777, 0.7723, 0.7115], ["Mg", 0.9904, 0.5314, 0.8764], ["Mg", 0.123, 0.947, 0.8262], ["O", 0.508, 0.5109, 0.9617], ["O", 0.1986, 0.3534, 0.7697], ["O", 0.0703, 0.5645, 0.7535]]}, "definitions": "The barrier for holes is the channel's valence edge less the insulator's, and that for electrons is the insulator's conduction edge less the channel's. By our own rule, the glass's valence edge passes over one filled level for every 20 anions, which in oxides usually puts it 0.2 to 0.7 eV under the highest, and with nitrogen can put it further. Its conduction edge passes over up to as many empty levels that are spread over fewer than ten atoms.", "run_times": ["r²SCAN and HSE06 on the channel's crystal (8 atoms): 8 s on 16 vCPUs (Intel Xeon).", "melt, quench and vibrations of the glass with PET-MAD, 6 runs (99 atoms): 1,630 to 2,164 s each on 4 vCPUs (AMD EPYC).", "r²SCAN relaxation of the glass in the DFT code, 6 runs (99 atoms): 138 to 864 s each on 16 vCPUs (AMD EPYC, Intel Xeon).", "levels of the glass in the DFT code, once with HSE06 and twice with dielectric-dependent PBE0, 6 runs (99 atoms): 284 to 482 s each on 16 vCPUs (AMD EPYC, Intel Xeon).", "melt and quench of the insulator on the channel with PET-MAD, 10 runs (272 atoms): 748 to 1,595 s each on 16 vCPUs (AMD EPYC, Intel Xeon).", "r²SCAN relaxation of the stack in the DFT code, 10 runs (368 atoms): 247 to 835 s each on 16 vCPUs (AMD EPYC, Intel Xeon)."]}